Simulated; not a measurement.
{"title": "A matched pair for the selective deposition of HfO₂: Hf(NMe₂)₄, with BuCCH as the inhibitor, on W(110) and on HfO₂", "precursor": "Hf(NMe₂)₄ [tetrakis(dimethylamido)hafnium]", "inhibitor": "BuCCH [1-hexyne]", "co-reactant": "H₂O [water]", "series": ["Selective deposition: Hf(NMe₂)₄ [tetrakis(dimethylamido)hafnium], after each inhibitor, on two surfaces. The first is bare W(110), and the second is amorphous HfO₂ with 6.7 OH per nm²"], "method": "Plane-wave PAW DFT, on periodic slabs. Learned potentials quenched any glass and proposed the poses and paths, and r²SCAN+rVV10 refined the lowest, so it gives the structures, bond lengths and charges. The other functionals' energies are single points on those structures, with hybrids only where the slab has a gap. A lower pose or path may exist, and only a few sorts of first reaction were searched. On a layer those were up to three sorts at what is left of the surface, and one attack on the inhibitor.", "known_errors": "Such calculations failed our test of whether they predict a measured selectivity. A kinetic rule, which we fixed beforehand, turned their energies into a call of growth on one surface, on the other, or with no selectivity. It was right for 22 of 50 published cases (44%), where always saying “no selectivity” is right for 25. Of the 25 selective cases it got 6 and had 3 backwards, and it called 9 of the other 25 selective. Where all the functionals agreed it was right for 19 of 38. On 24 further cases it got 11, as does that same guess. This tests the slabs, the energies and that rule together, and says nothing of any one energy's accuracy. The simpler comparisons of rates that are given here weren't tested themselves, and neither they nor the methods' agreement should be read as a forecast of whether or where a film grows. Each surface is one small, ideal patch, which is taken to stay as it is. A rate is that of the most reactive site that was found, however scarce, so a face with few such sites can seem as reactive as one with many. Steps, grain boundaries, dirt, later reactions, the precursor's decomposition in the gas and the growth of nuclei are left out, so a ratio of first steps' rates isn't a film's selectivity. This method's transition states missed our check against measurements: r²SCAN+rVV10 put 18 of 19, mostly of small molecules on silicon and metals, lower against the gas than experiments do, and was off by 0.38 eV on average (76% of their mean size, or 3.7 decades in a rate at 250 °C), and rev-vdW-DF2 by 0.30 eV (59%). A second check judged r²SCAN+rVV10's mean errors by pass marks that we fixed beforehand. Its measurements are mostly of small molecules, and its desorptions mostly of weakly bound ones, near 200 K. The 55 free-energy barriers to desorption from metals were 22% off, mostly too high, which passes, but is no better than guessing one value for all (rev-vdW-DF2 was 30% off, mostly too low, and misses). Without Au and Ag r²SCAN+rVV10's error is 32%, which would miss. The 31 on bare oxides and graphite were 18% off, which passes (rev-vdW-DF2 was 29% off, and misses). The 20 prefactors of desorption were 1.5 decades off, mostly too high, which only just passes, but is no better than guessing one value for all. The 16 free-energy barriers to a first reaction on metals were 26% off, mostly too low, which misses (rev-vdW-DF2 was 26% off, mostly too low, and misses). The 14 free-energy barriers to a layer's decomposition on metals were 51% off, mostly too high, which misses, and is no better than guessing one value for all (rev-vdW-DF2 was 50% off, and misses). The worst was four times too high, in a perfect layer that left its fragments no free site, and 3 more layers gave no value. The 10 chances that a precursor reacts at a collision were 4.2 decades off, too high in 8, which misses, and is no better than guessing one value for all (rev-vdW-DF2 was 4.0 decades off, too high in 8, and misses). About half of those references are our estimates from the dose that saturates a face, whereas the calculation is for its best site. The 12 chances that H₂ or CH₄ reacts at a collision with a metal were 1.6 decades off, too high in 12, which passes (rev-vdW-DF2 was 1.0 decades off, too high in 10, and passes). The 43 full layers' densities were 27% off, which misses. On metals the outcome was right for 42 of 43 molecules that react on heating, and 18 of 27 that leave whole, which misses. Another 5 of its slowest cases hadn't ended. No rate was checked for a precursor of Mo, Ru or Hf, on a native oxide, or for any precursor on a layer.", "definitions": "Energies are electronic ones, in eV, with no zero-point term. A binding energy, a top and a reaction energy count from the surface and the molecule apart, and are negative where they lie lower. A reaction's top is its highest saddle, or what stands in for one, and its products may lie higher still. Its barrier is that top above the whole molecule's bound state, as it's given. No barrier was searched between that state and the gas or a path's start, so the desorption barrier is taken as the binding's size. A reaction's values are those of the site where its path was followed, and its product may lie lower at another. A table of the fastest reaction's rates takes each method's own fastest at each temperature. But on a layer each reaction's way in from the gas was followed too, and gives the top where it's the harder step. A layer's loss counts from the intact layer, with any co-reactant apart. It's that of one of the better-held molecules, so a weaker one may go sooner, and the last ones later. A method that has no value for it is given r²SCAN+rVV10's in the fates. Those and the uptakes are a freshly dosed layer's, before any co-reactant. A star marks what is bound to the surface, and ·H a molecule or ligand that has taken up a hydrogen.", "rates": {"about": "Rates are by transition-state theory, from each named method's energies on r²SCAN+rVV10's structures, with a value for each temperature. The spread is the range of the methods' logarithms. rev-vdW-DF2 and optB88-vdW are close kin, so their agreement shows little. Gases are ideal, with their translation, rigid rotation, symmetry number and spin. Calculated vibrations are r²SCAN+rVV10's harmonic ones, of the whole molecule and of the surface's light atoms that it engages. A small imaginary one counts as real, and any under 50 cm⁻¹ is raised to that. Estimated vibrations come from a rule of ours, which turns a gas's rigid motions into soft vibrations and is fitted to calculated ones, so their prefactors are only typical ones. On 919 calculated states, most of them outside that fit, it misses the free energy's thermal part by 12% on average (about 13-fold in a rate at 280 °C), and by far more with bulky ligands, so it's shifted to match a like calculated state where there is one. For a bulky precursor that is bonded or reacting on an insulator's layer, that shift instead comes from fits of ours to how tightly its structure is held, made on about 4,000 calculated states. With each face left out in turn, they miss those states' thermal part by 5% on average (about threefold in a rate at 250 °C). They're less sure in the most crowded states, and at a top that is no saddle. On a conductor's layer the same fits are used, and are less sure, since they were made on insulators. They're corrected there by half of their mean miss on the clean face, for that precursor or else for others. Every site is taken to cover 0.2 nm², to match the calculated one, to ignore its neighbours and to trap each molecule that strikes it while it's empty. Desorption follows from that by detailed balance. “At once” marks a constant over kT/h, about 10¹³ s⁻¹, where this theory fails and no spread is given. A reaction's rate is how fast an unreacted site is converted for good, if that were its only reaction. A product can fall back until its by-product leaves, or until a further step uses it up, which is assumed to take a second. Only the time that a site spends unreacted is counted, so a rate can exceed that step's. A layer's group that leaves as a molecule counts as lost only once it's in the gas. An H atom that splits off an arriving molecule on a metal is assumed not to return. The rate includes the wait for a molecule, so it can't exceed the collisions, and methods that all reach that limit may still differ on the barrier. Tunnelling, other conformers and a weakly bound molecule's free gliding are left out, so the spread isn't the whole error. These are single steps on an ideal face, and not rates of growth.", "celsius": [150, 250, 350], "pressures_Pa": {"inhibitor": 100, "co-reactant": 100}}, "surfaces": {"W(110)": {"is": "bare W(110)", "work_function_eV": {"r²SCAN+rVV10": 4.99}}, "HfO₂": {"is": "amorphous HfO₂ with 6.7 OH per nm²", "note": "This is one patch of 1.2 nm² of one glass, whose sites differ from each other and from other patches'.", "slab's_band_edges_from_the_vacuum_eV": {"r²SCAN+rVV10": {"highest_filled": -5.69, "lowest_empty": -1.4}, "HSE06-D3(BJ)": {"highest_filled": -6.39, "lowest_empty": -1.07}}}}, "precursor_on_the_clean_surfaces": {"W(110)": {"whole_molecule": {"shortest_distances_Å": {"its Hf to the face's W": 2.97, "its N to the face's W": 2.3}, "its_most_stretched_bond": "Hf–N, by 7%", "bader_charge_of_the_bound_molecule_e": -0.37, "binding_energy_eV": {"r²SCAN+rVV10": -4.02, "rev-vdW-DF2": -3.41, "optB88-vdW": -3.36, "spread": "0.66 eV (16%)"}, "vibrations": "calculated", "desorption": {"log10_rate_constant_per_second": {"r²SCAN+rVV10": [-23.7, -14.6, -8.5], "rev-vdW-DF2": [-16.6, -8.8, -3.6], "optB88-vdW": [-15.9, -8.3, -3.2], "spread": [7.8, 6.3, 5.3]}}}, "fastest_reaction_by_r²SCAN+rVV10_at_250_C": {"equation": "Hf(NMe₂)₄ → C₈H₂₃HfN₄* + H*, by C–H scission", "sort": "scission of one of its C–H bonds", "lengths_at_its_top_Å": {"C–H, parting": 1.48}, "bader_charge_of_the_gas's_atoms_at_its_end_e": -1.24, "reaction_energy_eV": {"r²SCAN+rVV10": -4.89, "rev-vdW-DF2": -4.13, "optB88-vdW": -3.96, "spread": "0.93 eV (19%)"}, "vibrations": "calculated"}, "other_reactions": [{"equation": "Hf(NMe₂)₄ → Hf(NMe₂)₃* + NMe₂*", "doubts": ["Some of these results are doubtful; see the notes after them."], "r²SCAN+rVV10": {"reaction_energy_eV": -4.24}, "notes_on_the_results": {"doubts": ["At 250 °C its product mostly falls back.", "One of its bonds parts where no saddle was located, so its saddle is that of another stage."]}}]}, "HfO₂": {"cell": "1.19 nm², 105 atoms before the gas, 1×1 k-points and 540 eV", "doubts": ["Some of these results are doubtful; see the notes after them."], "whole_molecule": {"shortest_distances_Å": {"its Hf to the face's O": 2.13, "its N to the face's Hf": 2.33, "its N to the face's H": 1.88}, "its_most_stretched_bond": "Hf–N, by 11%", "bader_charge_of_the_bound_molecule_e": 0.07, "binding_energy_eV": {"r²SCAN+rVV10": -2.19, "rev-vdW-DF2": -1.83, "optB88-vdW": -2.14, "HSE06-D3(BJ)": -2.18, "ωB97M-V": -2.24, "spread": "0.41 eV (19%)"}, "vibrations": "calculated", "desorption": {"log10_rate_constant_per_second": {"r²SCAN+rVV10": [-2.5, 2.2, 5.5], "rev-vdW-DF2": [1.7, 5.7, 8.3], "optB88-vdW": [2.7, 5.9], "HSE06-D3(BJ)": [-2.4, 2.3, 5.5], "ωB97M-V": [-3.2, 1.7, 5.0]}}}, "fastest_reaction_by_r²SCAN+rVV10_at_250_C": {"equation": "O–H* + Hf(NMe₂)₄ → O–Hf(NMe₂)₃* + HNMe₂", "doubts": ["Some of these results are doubtful; see the notes after them."], "sort": "exchange of its NMe₂ with the face's O–H", "lengths_at_its_top_Å": {"O–H, parting": 1.1, "H–N, forming": 1.5, "Hf–O, forming": 2.56}, "desorption_barrier_of_the_by_product_eV": {"r²SCAN+rVV10": 1.08, "rev-vdW-DF2": 0.94, "optB88-vdW": 1.08, "HSE06-D3(BJ)": 0.92, "ωB97M-V": 1.17, "spread": "0.25 eV (23%)"}, "vibrations": "calculated and estimated", "notes_on_the_results": {"doubts": ["Another proposed path, which might be lower, came to nothing in DFT."]}}, "other_reactions": [{"equation": "Hf(NMe₂)₄ → HfC₈H₂₄N₄(H)*, with what it took from the face in brackets", "no_result": "DFT followed it, but its top, its product or its rate was unsound, so its values are left out. As calculated it wasn't clearly faster than those that are given, though it might be."}, {"equation": "Hf(NMe₂)₄ → Hf(NMe₂)₃* + NMe₂*", "no_result": "DFT followed it, but its top, its product or its rate was unsound, so its values are left out. As calculated it wasn't clearly faster than those that are given, though it might be."}], "notes_on_the_results": {"doubts": ["The face has rearranged under the bound molecule, in that 1 of its Hf–O bonds parted. The binding includes that, and no barrier to it was searched for."]}}}, "inhibitor_on_the_clean_surfaces": {"W(110)": {"whole_molecule": {"shortest_distances_Å": {"its C to the face's W": 2.14}, "its_most_stretched_bond": "C–C, by 19%", "bader_charge_of_the_bound_molecule_e": -1.31, "binding_energy_eV": {"r²SCAN+rVV10": -5.16, "rev-vdW-DF2": -4.61, "optB88-vdW": -4.44, "spread": "0.72 eV (14%)"}, "vibrations": "calculated", "desorption": {"log10_prefactor_per_second_at_250_C": 19.3, "log10_rate_constant_per_second": {"r²SCAN+rVV10": [-41.9, -30.1, -22.2], "rev-vdW-DF2": [-35.4, -24.9, -17.8], "optB88-vdW": [-33.3, -23.2, -16.4], "spread": [8.6, 6.9, 5.8]}}}, "fastest_reaction_by_r²SCAN+rVV10_at_250_C": {"equation": "BuCCH → C₆H₉* + H*, by C–H scission", "doubts": ["Some of these results are doubtful; see the notes after them."], "sort": "scission of its C–H bond", "lengths_at_its_top_Å": {"C–H, parting": 1.65}, "bader_charge_of_the_gas's_atoms_at_its_end_e": -1.99, "reaction_energy_eV": {"r²SCAN+rVV10": -5.21, "rev-vdW-DF2": -4.6, "optB88-vdW": -4.4, "spread": "0.81 eV (16%)"}, "vibrations": "calculated", "log10_prefactor_per_second_at_250_C": 13.7, "notes_on_the_results": {"doubts": ["By r²SCAN+rVV10 at 250 °C its H could return within a second, so its rate holds only if that H is carried off."]}}}}, "inhibitor_layers": {"W(110)": {"form": "a layer of C₆H₉ from BuCCH, held by C–W bonds (BuCCH → C₆H₉* + ½ H₂)", "height_Å": 7.4, "bonds_to_the_face": {"C–W": {"for_each_molecule": 6.0, "mean_Å": 2.2}}, "share_of_the_face_hidden_from_above": 0.99, "widest_opening_from_above_Å": 0.3, "widest_opening_with_one_missing_Å": 0.6, "energy_of_adding_the_first_eV": {"r²SCAN+rVV10": -4.21, "rev-vdW-DF2": -3.8, "optB88-vdW": -3.69, "spread": "0.52 eV (12%)"}, "loss_by_H₂O": {"equation": "C₆H₉* + H₂O → BuCCH + OH* (one of its paths)", "doubts": ["Some of these results are doubtful; see the notes after them."], "note": "In r²SCAN+rVV10 its top is crossed far faster than this, and the rate is set by the escape of what leaves.", "reaction_energy_with_the_by_product_adsorbed_eV": {"r²SCAN+rVV10": -1.29, "rev-vdW-DF2": -1.13, "optB88-vdW": -1.18, "spread": "0.16 eV (12%)"}, "reaction_energy_with_the_by_product_in_the_gas_eV": {"r²SCAN+rVV10": 2.31, "rev-vdW-DF2": 2.12, "optB88-vdW": 2.07, "spread": "0.24 eV (10%)"}, "vibrations": "calculated", "log10_rate_per_molecule_per_second": {"r²SCAN+rVV10": [-21.3, -13.7, -9.9], "rev-vdW-DF2": [-17.3, -11.6, -8.4], "optB88-vdW": [-17.3, -11.2]}, "notes_on_the_results": {"doubts": ["The layer is crowded, in that its weakest molecule gains 1.4 eV less than a lone one in r²SCAN+rVV10. Any one molecule's loss can relieve that, so a fast loss may only thin the layer."]}}}, "HfO₂": {"form": "a layer of C₆H₉ from BuCCH, held by C–Hf bonds, in place of some of the face's OH (BuCCH + OH* → C₆H₉* + H₂O)", "molecules_in_the_cell": 6, "molecules_per_nm2": 5.0, "height_Å": 5.5, "bonds_to_the_face": {"C–Hf": {"for_each_molecule": 2.2, "mean_Å": 2.44}}, "share_of_the_face_hidden_from_above": 0.97, "widest_opening_from_above_Å": 1.2, "widest_opening_with_one_missing_Å": 2.6, "face's_protons_left_in_the_cell": {"O–H": 2}, "energy_of_adding_the_first_eV": {"r²SCAN+rVV10": 0.37, "rev-vdW-DF2": 0.45, "optB88-vdW": 0.31, "HSE06-D3(BJ)": 0.15, "ωB97M-V": 0.27, "spread": "0.30 eV (81%)"}, "loss_by_heat": {"equation": "C₆H₉* + H* → BuCCH", "doubts": ["Some of these results are doubtful; see the notes after them."], "reaction_energy_with_the_by_product_in_the_gas_eV": {"r²SCAN+rVV10": 0.56, "rev-vdW-DF2": 0.34, "optB88-vdW": 0.59, "HSE06-D3(BJ)": 0.62, "ωB97M-V": 0.65, "spread": "0.31 eV (55%)"}, "vibrations": "calculated", "log10_rate_per_molecule_per_second": {"r²SCAN+rVV10": [6.2, 7.6, 8.6], "rev-vdW-DF2": [7.6, 8.8, 9.5], "optB88-vdW": [7.6, 8.7, 9.5], "HSE06-D3(BJ)": [5.3, 6.9, 8.0], "ωB97M-V": [3.6, 5.5, 6.8], "spread": [4.0, 3.3, 2.7]}, "notes_on_the_results": {"doubts": ["The step C₆H₉* + H* → BuCCH uses up a cell's 2 remaining acidic H, so by itself it can take at most 2 of its 6 molecules, and only thins the layer.", "The layer is crowded, in that its weakest molecule gains 0.5 eV less than a lone one in r²SCAN+rVV10. Any one molecule's loss can relieve that, so a fast loss may only thin the layer."]}}, "loss_by_H₂O": {"equation": "C₆H₉* + H₂O → BuCCH + OH*", "doubts": ["Some of these results are doubtful; see the notes after them."], "reaction_energy_with_the_by_product_in_the_gas_eV": {"r²SCAN+rVV10": -0.73, "rev-vdW-DF2": -0.74, "optB88-vdW": -0.51, "HSE06-D3(BJ)": -0.55, "ωB97M-V": -0.5, "spread": "0.24 eV (33%)"}, "vibrations": "calculated", "log10_rate_per_molecule_per_second": {"r²SCAN+rVV10": [5.2, 4.7, 4.3], "rev-vdW-DF2": [4.8, 4.3, 3.9], "optB88-vdW": [4.5, 4.0, 3.7], "HSE06-D3(BJ)": [2.6, 2.5, 2.4], "ωB97M-V": [1.5, 1.7, 1.8], "spread": [3.7, 3.0, 2.5]}, "notes_on_the_results": {"doubts": ["The layer is crowded, in that its weakest molecule gains 0.5 eV less than a lone one in r²SCAN+rVV10. Any one molecule's loss can relieve that, so a fast loss may only thin the layer."]}}, "notes_on_the_results": {"doubts": ["At 200 °C, with the inhibitor at 100 Pa and what it gives off at 0.1 Pa, this layer's free energy is about 3.7 eV a cell above that of the clean face, by r²SCAN+rVV10 and a lone molecule's thermal terms. So it would fill only with more of the inhibitor, or less of that gas."]}}}, "precursor_on_a_full_layer": {"W(110)": {"cell": "1.48 nm², with 204 atoms in the slab and its layer, 2×2 k-points and a cutoff of 510 eV", "not_searched": ["No attack on the inhibitor was searched, since none of the usual sorts suits it and this precursor."], "whole_molecule": {"shortest_distances_Å": {"its Hf to an inhibitor's H": 3.17}, "bader_charge_of_the_bound_molecule_e": 0.02, "binding_energy_eV": {"r²SCAN+rVV10": -0.66, "rev-vdW-DF2": -0.55, "optB88-vdW": -0.85, "spread": "0.30 eV (45%)"}, "vibrations": "estimated", "desorption": {"log10_rate_constant_per_second": {"r²SCAN+rVV10": [12.5, "at once", "at once"], "rev-vdW-DF2": ["at once", "at once", "at once"], "optB88-vdW": [10.3, "at once"]}}}}, "HfO₂": {"note": "These take the layer as given, though r²SCAN+rVV10 doesn't show it to stay at 150 or 250 or 350 °C.", "cell": "1.19 nm², with 183 atoms in the slab and its layer, 1×1 k-points and a cutoff of 540 eV", "not_searched": ["No attack on the inhibitor was searched, since none of the usual sorts suits it and this precursor.", "The clean face's reaction Hf(NMe₂)₄ → Hf(NMe₂)₃* + NMe₂* wasn't searched here."], "whole_molecule": {"shortest_distances_Å": {"its Hf to an inhibitor's H": 3.28}, "height_of_its_Hf_above_the_undisturbed_layer's_highest_heavy_atom_Å": 0.9, "bader_charge_of_the_bound_molecule_e": 0.03, "binding_energy_eV": {"r²SCAN+rVV10": -0.79, "rev-vdW-DF2": -0.69, "optB88-vdW": -1.07, "HSE06-D3(BJ)": -0.78, "ωB97M-V": -0.88, "spread": "0.38 eV (48%)"}, "vibrations": "estimated", "desorption": {"log10_prefactor_per_second_at_250_C": 19.1, "log10_rate_constant_per_second": {"r²SCAN+rVV10": [11.0, 12.6, "at once"], "rev-vdW-DF2": [12.2, "at once", "at once"], "optB88-vdW": [7.7, 9.9, 11.4], "HSE06-D3(BJ)": [11.2, 12.7, "at once"], "ωB97M-V": [11.7, 12.9]}}}, "fastest_reaction_by_r²SCAN+rVV10_at_250_C": {"equation": "Hf(NMe₂)₄ → HfC₈H₂₄N₄(H)*, with what it took from the face in brackets", "doubts": ["Its way in between the inhibitors wasn't followed all the way from the gas, and may have a higher point.", "Some of these results are doubtful; see the notes after them."], "sort": "a reaction in which the face's O–H bond parts", "lengths_at_its_top_Å": {"O–H, parting": 1.29, "N–H, forming": 1.27}, "vibrations": "estimated", "log10_prefactor_per_second_at_250_C": 7.8, "notes_on_the_results": {"doubts": ["By r²SCAN+rVV10 at 250 °C its product mostly falls back, so its rate rests on the assumed further step, and would be higher if that is quicker.", "Its saddle wasn't followed down to the reactants and the products.", "Its product has a HfC₈H₂₅N₄ with no bond to the face or the layer. Whether that would stay wasn't calculated.", "The search moved inhibitors by up to 2.3 Å across the face, and the energies include that. No barrier to those moves was calculated, so the layer may block more than this shows.", "Other bonds changed too, or an inhibitor was pushed up, and the energies include that."]}}}}, "precursor_on_a_layer_with_one_molecule_missing": {"W(110)": {"cell": "1.48 nm², with 189 atoms in the slab and its layer, 2×2 k-points and a cutoff of 510 eV", "not_searched": ["No attack on the inhibitor was searched, since none of the usual sorts suits it and this precursor."], "whole_molecule": {"shortest_distances_Å": {"its Hf to an inhibitor's H": 3.33}, "height_of_its_Hf_above_the_undisturbed_layer's_highest_heavy_atom_Å": 3.3, "bader_charge_of_the_bound_molecule_e": 0.02, "binding_energy_eV": {"r²SCAN+rVV10": -0.59, "rev-vdW-DF2": -0.48, "optB88-vdW": -0.76, "spread": "0.28 eV (47%)"}, "vibrations": "estimated", "desorption": {"log10_rate_constant_per_second": {"r²SCAN+rVV10": ["at once", "at once", "at once"], "rev-vdW-DF2": ["at once", "at once", "at once"], "optB88-vdW": [11.4, 12.9, "at once"]}}}, "fastest_reaction_by_r²SCAN+rVV10_at_250_C": {"equation": "Hf(NMe₂)₄ → C₈H₂₃HfN₄* + H*, by C–H scission", "doubts": ["Some of these results are doubtful; see the notes after them."], "sort": "scission of one of its C–H bonds", "lengths_at_its_top_Å": {"C–H, parting": 1.75}, "reaction_energy_eV": {"r²SCAN+rVV10": 0.13, "rev-vdW-DF2": 0.44, "optB88-vdW": 0.08, "spread": "0.36 eV (277%)"}, "vibrations": "estimated", "log10_prefactor_per_second_at_250_C": 9.7, "notes_on_the_results": {"doubts": ["By r²SCAN+rVV10 at 250 °C its H could return within a second, so its rate holds only if that H is carried off.", "Its product has a HfC₈H₂₃N₄ with no bond to the face or the layer. Whether that would stay wasn't calculated."]}}}, "HfO₂": {"note": "These take the layer as given, though r²SCAN+rVV10 doesn't show it to stay at 150 or 250 or 350 °C.", "cell": "1.19 nm², with 170 atoms in the slab and its layer, 1×1 k-points and a cutoff of 540 eV", "not_searched": ["No attack on the inhibitor was searched, since none of the usual sorts suits it and this precursor.", "The clean face's reaction Hf(NMe₂)₄ → Hf(NMe₂)₃* + NMe₂* wasn't searched here."], "whole_molecule": {"shortest_distances_Å": {"its H to an inhibitor's H": 2.1}, "height_of_its_Hf_above_the_undisturbed_layer's_highest_heavy_atom_Å": 0.5, "bader_charge_of_the_bound_molecule_e": 0.01, "binding_energy_eV": {"r²SCAN+rVV10": -0.83, "rev-vdW-DF2": -0.69, "optB88-vdW": -1.14, "HSE06-D3(BJ)": -0.83, "ωB97M-V": -1.0, "spread": "0.45 eV (54%)"}, "vibrations": "estimated", "desorption": {"log10_prefactor_per_second_at_250_C": 19.1, "log10_rate_constant_per_second": {"r²SCAN+rVV10": [10.6, 12.2, "at once"], "rev-vdW-DF2": [12.2, "at once", "at once"], "optB88-vdW": [6.9, 9.2, 10.8], "HSE06-D3(BJ)": [10.5, 12.2, "at once"], "ωB97M-V": [8.5, 10.5, 11.9], "spread": [5.3, null, null]}}}, "other_reactions": [{"equation": "O–H* + Hf(NMe₂)₄ → O–Hf(NMe₂)₃* + HNMe₂", "doubts": ["Some of these results are doubtful; see the notes after them."], "r²SCAN+rVV10": {"reaction_energy_with_the_by_product_in_the_gas_eV": 0.27}, "notes_on_the_results": {"doubts": ["Its saddle wasn't followed down to the reactants and the products.", "The search drew one of the face's own O atoms 2.2 Å up, and the energies include that. No barrier to that was calculated.", "The search drew one of the face's own O atoms 2.3 Å up in the products, and the energies include that. No barrier to that was calculated.", "Other bonds changed too, or an inhibitor was pushed up, and the energies include that."]}}]}}, "comparison": {"about": "These are calculated steps on ideal slabs, and no forecast of whether or where a film grows, even where the methods agree. A rule that we built on such steps called 22 of 50 published cases of selective deposition rightly (44%), where always saying “no selectivity” gets 25. What follows comes from the same states as the rates above. The precursor's uptake is how often an empty site gains it for at least a second. Where the bound molecule stays that long, every collision is assumed to count, less any that a calculated saddle before that state turns back. Otherwise it's the collisions times the chance of its likeliest reaction that leaves its central atom there. It has a range where a product can fall back or carry that atom off, or where the whole molecule, if it ignored its neighbours, would fill most sites but leaves within a second, as the further step that uses that state up takes a second or no time. Where r²SCAN+rVV10 has a by-product leave within that second, its calculated exit is the further step, and gives no range. By our own criterion the inhibitor stays where a lone molecule takes the layer's form within 100 s at 100 Pa, and then can't return to the gas within a second. A form that loses an H to a metal, or an acidic one to a bare metallic nitride's N or a metal's adsorbed O (whose hop to the metal is assumed), stays instead unless it's over 0.2 eV uphill in free energy, with that H adsorbed or gone as H₂ at 0.1 Pa, and always where we lack the H's energy. The layer is then taken to be complete, unless heat removes one of its molecules, or takes one over the top of a scission on a metal (other than a β hydrogen's), within a second, which may only thin it, and the precursor then has no rate. Nor has it where a form that wouldn't last crosses such a top, or loses one of two fragments other than H, sooner than it returns to the gas. Otherwise, where no form stays the surface is taken to be clean, though a few molecules may still break there, and where only another form does, whose layer wasn't calculated, the precursor has no rate. A layer is full by our own cut-off on what a further molecule gains, and a missing molecule's site is as it was before the inhibitor came. Further bonds, cross-links and reactions of a molecule's leftover ligands are left out, and only a few sorts of loss were searched. A form that has given off a by-product is assumed not to return, though on a hydroxylated oxide it might, by taking a neighbouring OH's proton.", "the_inhibitor's_fate": {"W(110)": {"note": "These leave out its decomposition, which has no calculated rate.", "r²SCAN+rVV10": ["stays unless it decomposes", "stays unless it decomposes", "stays unless it decomposes"], "rev-vdW-DF2": ["stays unless it decomposes", "stays unless it decomposes", "stays unless it decomposes"], "optB88-vdW": ["stays unless it decomposes", "stays unless it decomposes", "stays unless it decomposes"]}, "HfO₂": {"r²SCAN+rVV10": ["has no known fate (its layer's energies and a lone molecule's disagree)", "is thinned by heat", "is thinned by heat"], "rev-vdW-DF2": ["reacts too slowly to stay", "has no known fate (its layer's energies and a lone molecule's disagree)", "is thinned by heat"], "optB88-vdW": ["has no known fate (its layer's energies and a lone molecule's disagree)", "is thinned by heat", "is thinned by heat"], "HSE06-D3(BJ)": ["is thinned by heat", "is thinned by heat", "is thinned by heat"], "ωB97M-V": ["has no known fate (its layer's energies and a lone molecule's disagree)", "is thinned by heat", "is thinned by heat"]}}, "log10_of_the_precursor's_uptake_on_W(110)_over_that_on_HfO₂": {"without the inhibitor": {"r²SCAN+rVV10": [0.0, 0.0, 0.0], "rev-vdW-DF2": [0.0, 0.0, 0.2], "optB88-vdW": [0.0, 0.0, 0.0], "spread": [0.0, 0.0, 0.2]}}, "at_250_C": {"the inhibitor": "By r²SCAN+rVV10, on W(110) the inhibitor stays unless it decomposes, and on HfO₂ it is thinned by heat. On W(110) one more molecule would still lower the free energy, by about 1.5 eV, so a real layer is probably denser, and may block better. On W(110) no rate is given for the layer's loss by heat. On HfO₂ heat removes a better-held molecule of the layer in about 10^-8 s (C₆H₉* + H* → BuCCH, +0.6 eV), but that uses up the acidic H, and so only thins it. What that leaves can differ from the calculated gap. On HfO₂ H₂O removes a better-held molecule of the layer in about 10^-5 s (C₆H₉* + H₂O → BuCCH + OH*, -0.7 eV), which may only thin it, as it's crowded. What that leaves can differ from the calculated gap. By rev-vdW-DF2, on HfO₂ it has no known fate (its layer's energies and a lone molecule's disagree).", "without the inhibitor": "By r²SCAN+rVV10, on W(110) the precursor binds by 4.0 eV and stays, and is assumed to be taken up at every collision, which is an upper limit, as any barrier on its way in is left out. On HfO₂ the precursor is taken up by reacting (O–H* + Hf(NMe₂)₄ → O–Hf(NMe₂)₃* + HNMe₂), at about 10^4 s⁻¹. Its calculated uptake is within tenfold on the two by all 3 methods. It's over 1 s⁻¹ on both by all 3 methods."}}, "run_times": {"about": "Measured hours of all the calculations that this pair draws on, most of which other records share. A card is a GPU.", "programs": ["dft", "dft", "PET-MAD-S 1.6.0", "simple-dftd3 1.7"], "r²SCAN+rVV10": {"core_hours": 1728.89}, "rev-vdW-DF2": {"core_hours": 178.24}, "optB88-vdW": {"core_hours": 188.79}, "HSE06-D3(BJ)": {"core_hours": 171.27, "card_hours": 0.11}, "ωB97M-V": {"core_hours": 566.43, "card_hours": 0.24}, "searches, and other runs": {"core_hours": 742.11, "card_hours": 0.37}}}